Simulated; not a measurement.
{"property": "adsorption energy", "adsorbate": "Me2S", "adsorbate_name": "dimethyl sulfide", "adsorbate_formula": "C2H6S", "surface": "α-cristobalite SiO₂(101) with 4.9 single silanols per nm²", "series": ["Adsorption of Me2S on the metals, nitrides and oxides that meet in selective deposition, changing the surface"], "definition": "The energy of the slab with one adsorbate, less those of the relaxed clean slab and the free adsorbate, so that a negative one means binding. It has no zero-point, thermal or spin–orbit term.", "method": "Plane-wave PAW DFT, with a dipole correction and Gaussian smearing of 0.01 eV, extrapolated to none. r²SCAN+rVV10 relaxed the slabs at a cutoff of 570 eV with the Γ point. rev-vdW-DF2, RPBE-D3, HSE06-D3 and ωB97M-V are self-consistent single points on those structures, at 510 eV (570 for ωB97M-V). D3 is the dftd3 library's, with zero damping for RPBE and Becke–Johnson damping for HSE06. The free adsorbate is in a box, at Γ, relaxed from a conformer that the learned potential OrbMol chose. The DFT code's cutoffs are the middle of a smooth edge, and its single points have its search for lower electronic states. The slab's runs have no spin, and that with the adsorbate was tested for a magnetic state.", "slab": "The slab was cut from the bulk crystal, with two sheets of tetrahedra. Its lowest layers are held at the bulk's places, and their cut bonds are capped with H. Its top was annealed with the learned potential PET-MAD-S 1.6, and r²SCAN+rVV10 then chose among several forms. Its cell has 64 O, 32 Si and 16 H, and one adsorbate on one side, which is 0.61 per nm².", "search": "The learned potential PET-MAD with D3 proposed poses from 80 starts and 48 further moves. DFT took a few steps in 10 trials, and went on to relax 4. The search was for the whole molecule, and didn't look for its reactions, whose products may lie much lower. Starts were put in contact, so a barrier may lie between the gas and a structure here.", "known_errors": "Against 14 measured energies of small molecules on hydroxylated silica, r²SCAN+rVV10 failed our check. It missed them by 0.51 eV on average (95% of their mean), mostly binding too strongly, and changes between like cases by 0.30 eV (326%). The other methods' errors in the energies were 83% in rev-vdW-DF2, 78% in RPBE-D3, 101% in HSE06-D3 and 93% in ωB97M-V. All but one of those cases set a powder against the best site of a small patch of glass, which has deep hollows and strained Si. They leave out additions across a Si–O bond, by a rule made after the first results. On quartz, the one crystal, r²SCAN+rVV10's error was 5%. In 76 adsorptions of molecules on silicon and, less often, its oxide and nitride, mostly weak ones, the mean differences from our values corrected to CCSD(T) were 8% (0.05 eV) for r²SCAN+rVV10, 10% for rev-vdW-DF2, 12% for ωB97M-V, 15% for RPBE-D3 and 17% for HSE06-D3. In 70 random cases, two searches that were at least as thorough as this one differed by over 0.05 eV in five (by up to 1.2 eV, or about 50%), and in a sixth only one of them found a minimum with the molecule whole. So a lower structure is missed in a few per cent or more. In 25 cases, 1.3 to 2 times the area moved the energy by 0.02 eV on average (1%), and 0.19 at most. In 27 cases on nine crystalline faces, a slab half as thick again moved it by 0.01 eV on average (1%) and 0.08 at most, but on rutile TiO₂(110) the thickness moved it by up to 0.3 eV (12%).", "adsorption_energy_eV": {"r²SCAN+rVV10": -0.63, "rev-vdW-DF2": -0.59, "RPBE-D3": -0.6, "HSE06-D3": -0.68, "ωB97M-V": -0.59}, "agreement": "The 5 functionals agree on the sign. They span 0.09 eV, or 14% of r²SCAN+rVV10's value.", "log10_of_the_desorption_rate_per_s": {"about": "Only an estimate, which takes the binding energy for the barrier. Its prefactor of 1e16 per second is assumed, and could be off by two or three powers of ten. Each 0.1 eV of error in the energy is about another, and r²SCAN+rVV10 mostly binds too strongly, so the true rate is probably higher, and may lie outside the range. A reaction may come first.", "150 °C": {"r²SCAN+rVV10": 8, "range_over_the_functionals": [8, 9]}, "300 °C": {"r²SCAN+rVV10": 10, "range_over_the_functionals": [10, 11]}}, "in_r²SCAN+rVV10": {"geometry": {"about": "A bond here is a distance within 0.4 Å of the sum of two covalent radii, or 0.3 Å with H.", "binding": "No atom of it is within bonding distance of the surface. It accepts 1 hydrogen bond.", "hydrogen_bonds_ang": [{"surface O–H···S": 2.14}], "height_of_its_lowest_C_over_the_outermost_O_ang": 1.1, "largest_move_in_the_slab_but_for_H_ang": {"O": 0.36}, "shortest_distance_to_its_periodic_images_ang": 8.43}, "parts_of_the_energy_eV": {"straining_the_slab": 0.1, "straining_the_adsorbate": 0.0, "joining_the_two_in_those_shapes": -0.73}, "rVV10's_term_within_the_whole_eV": -0.22, "bader_charges_e": {"net_on_the_adsorbate's_atoms": 0.07, "at_its_closest_bonds_before_and_after": {"surface H (which had bonds to 1 O)": [0.62, 0.6], "adsorbate S (which had bonds to 2 C)": [0.02, -0.02]}}, "dipole_of_the_free_adsorbate_debye": 1.59, "shift_of_the_vacuum_level_on_adsorption_eV": -0.07, "structure": {"about": "In Å, from the slab's nearest atom, with z along the outward normal.", "cell_ang": [[12.857, 0.0, 0.0], [-2.052, 12.692, 0.0], [0.0, 0.0, 29.0]], "adsorbate": ["C -1.83 -2.24 0.68", "S -0.55 -1.33 1.58", "C 0.88 -2.39 1.29", "H -1.90 -3.25 1.07", "H -2.77 -1.72 0.84", "H -1.61 -2.26 -0.39", "H 1.13 -2.43 0.23", "H 0.68 -3.39 1.66", "H 1.71 -1.96 1.83"], "nearest_atoms_of_the_slab": ["H 0.00 0.00 0.00", "O 1.01 -1.67 -2.27", "O -0.12 -4.04 -1.79", "O -1.33 -0.71 -2.60", "O -2.70 -4.17 -2.23", "O -1.72 -5.74 -0.44", "O -3.83 -0.85 -1.78", "O -5.38 -2.59 -0.44", "Si 0.92 -3.21 -2.73", "O 4.04 -2.77 -0.75", "O 0.32 0.48 -0.81", "Si -1.39 -5.04 -1.87", "Si 0.18 -0.27 -2.24", "H -5.19 -3.53 -0.39", "H 3.48 -0.11 -0.27", "O 2.39 -3.83 -2.52", "Si -2.80 -0.06 -2.75", "Si -5.10 -1.85 -1.86", "H -1.40 -6.64 -0.31", "H -4.07 -5.94 -0.44", "Si 3.93 -3.44 -2.23", "H 4.93 -2.65 -0.40"]}}, "orbital_levels_from_the_vacuum_eV": {"about": "A thin slab's edges differ from a thick crystal's, and may be those of either face. An empty level within 1.2 eV of the vacuum is left out.", "r²SCAN+rVV10": {"clean_slab_over_the_whole_zone": {"highest_filled": -8.31, "lowest_empty": -1.59}, "free_adsorbate": {"highest_filled": -5.25}, "with_the_adsorbate_on_the_mesh": {"highest_filled": -6.13, "lowest_empty": -1.49, "shares_of_those_on_the_adsorbate": [0.86, 0.06]}}, "HSE06": {"clean_slab_over_the_whole_zone": {"highest_filled": -9.17, "lowest_empty": -1.4}, "free_adsorbate": {"highest_filled": -5.88}, "with_the_adsorbate_on_the_mesh": {"highest_filled": -6.72, "lowest_empty": -1.3, "shares_of_those_on_the_adsorbate": [0.86, 0.1]}}}, "runs_below": "They are those on the slab with its adsorbate, and any that ran out of memory. The references' had like inputs, and are left out with their warnings. The first steps were stopped after six on purpose, which the DFT code can call a failure.", "run_times": ["search for poses with the learned potential PET-MAD-S 1.6.0 and D3 (121 atoms): 1,711 s on 16 vCPUs (AMD EPYC).", "r²SCAN+rVV10 first steps from several poses in the DFT code, 3 runs (121 atoms): 152 to 495 s each on 8 vCPUs (AMD EPYC).", "r²SCAN+rVV10 relaxation, 4 runs (121 atoms): 24 to 314 s each on 8 vCPUs (AMD EPYC, Intel Xeon).", "r²SCAN+rVV10 single point, 2 runs (121 atoms): 122 to 143 s each on 8 vCPUs (AMD EPYC).", "rev-vdW-DF2 and RPBE single points (121 atoms): 64 s on 8 vCPUs (AMD EPYC).", "HSE06 single point (121 atoms): 12 s on one H200.", "ωB97M-V single point (121 atoms): 20 s on one H200."]}